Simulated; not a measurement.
{"material": "amorphous Si₆₀H₂₇C₁₃ at 1.908 g/cm³", "nominal_atomic_percent": {"C": 13.0, "H": 27.0, "Si": 60.0}, "how_its_cells_were_made": "Learned potentials (NEPs) cooled 6 melts of about 123 atoms (starting temperature 2700 to 3200 K) at 5.9 to 110 K/ps, at the stated density. Of several coolings of each, the amorphous one of lowest energy was annealed by the learned potential PET-MAD. The amorphous ones were 6 from NEP89. VASP, in r²SCAN+rVV10 without spin, then relaxed each glass's atoms at 0 K. Springs hindered gas molecules from forming while it was hot. The density is an input. So fast a quench leaves far more dangling bonds than a real film has, and the composition may really crystallise or unmix.", "caution": "Some of these results are doubtful; see the notes after them.", "remarks": ["Some of these results are doubtful; see the notes after them."], "cell": "Number 4 of 6. One cell's values scatter about the glass's.", "atoms_in_the_cell": {"C": 16, "H": 34, "Si": 75}, "structure": {"method": "A learned potential's quench, last relaxed in r²SCAN+rVV10 by our DFT code.", "cubic_cell_side_angstrom": 12.662, "positions_angstrom": {"C": [[6.24, 4.88, 6.81], [12.0, 6.64, 1.63], [0.67, 9.07, 3.81], [6.07, 7.53, 0.44], [8.08, 4.73, 2.38], [3.91, 10.37, 12.37], [5.06, 1.99, 3.14], [8.91, 6.62, 5.54], [5.41, 7.64, 11.66], [10.23, 8.47, 3.41], [0.3, 9.5, 2.36], [2.99, 10.48, 0.91], [8.26, 6.07, 2.49], [12.52, 7.48, 11.45], [6.51, 0.36, 7.43], [7.66, 11.83, 0.93]], "H": [[6.64, 2.34, 0.62], [5.64, 8.23, 1.15], [6.42, 10.27, 11.04], [11.5, 5.95, 2.3], [0.32, 8.03, 3.95], [5.71, 4.79, 7.77], [10.55, 5.73, 3.8], [8.42, 5.65, 5.59], [8.45, 8.51, 1.28], [8.68, 4.37, 7.53], [6.84, 12.4, 4.68], [5.29, 1.91, 4.2], [8.2, 7.39, 5.87], [7.94, 10.78, 0.98], [3.11, 7.84, 3.44], [5.8, 4.91, 12.25], [11.06, 8.33, 4.13], [8.18, 10.4, 3.41], [4.02, 2.31, 3.02], [6.57, 11.9, 1.05], [8.17, 2.1, 2.19], [1.26, 5.2, 3.87], [7.39, 4.4, 1.59], [6.37, 8.64, 9.22], [5.28, 10.12, 4.27], [5.39, 4.88, 4.11], [4.95, 10.55, 12.64], [5.71, 2.74, 2.69], [0.4, 6.6, 1.88], [5.08, 8.11, 5.82], [5.22, 1.03, 2.66], [6.74, 5.85, 6.85], [2.48, 5.84, 1.88], [8.12, 12.36, 1.77]], "Si": [[7.55, 3.61, 6.91], [10.16, 5.99, 8.94], [4.24, 6.99, 6.36], [1.47, 0.24, 2.94], [6.21, 7.33, 9.98], [1.13, 11.69, 10.57], [1.74, 7.7, 12.06], [8.58, 7.07, 10.19], [4.27, 6.75, 8.64], [0.59, 4.85, 8.67], [11.4, 8.8, 6.87], [4.9, 4.97, 5.51], [3.58, 3.18, 10.29], [11.15, 11.71, 4.14], [11.93, 4.74, 6.56], [8.76, 10.86, 6.49], [8.55, 2.42, 5.22], [4.6, 0.23, 7.71], [12.5, 11.34, 2.14], [0.61, 8.16, 8.01], [6.9, 11.19, 7.98], [3.0, 1.41, 6.38], [4.99, 6.09, 12.64], [3.66, 9.07, 9.03], [12.47, 10.08, 5.22], [11.29, 8.99, 12.0], [10.17, 3.68, 9.7], [2.69, 12.26, 1.11], [12.45, 3.12, 9.97], [10.52, 0.17, 11.67], [2.95, 4.65, 8.51], [9.46, 6.76, 3.76], [11.75, 6.07, 12.51], [10.29, 10.42, 8.27], [9.58, 1.81, 8.44], [7.36, 2.18, 11.99], [2.41, 8.7, 4.47], [10.56, 2.61, 6.39], [7.63, 0.24, 5.85], [2.5, 3.48, 12.49], [5.89, 2.43, 10.24], [1.33, 11.19, 6.6], [4.05, 10.34, 5.11], [3.88, 8.78, 11.33], [3.26, 12.03, 11.51], [10.41, 6.62, 6.69], [0.25, 0.87, 9.33], [3.06, 3.77, 6.24], [0.15, 3.83, 12.14], [9.42, 9.31, 10.29], [7.21, 1.84, 8.35], [8.87, 3.12, 3.02], [1.26, 5.07, 5.36], [4.18, 0.88, 9.95], [11.0, 2.35, 0.02], [9.31, 6.03, 12.16], [12.33, 6.81, 9.66], [1.93, 7.23, 6.23], [12.14, 11.23, 12.33], [1.61, 10.13, 8.73], [0.87, 0.74, 7.08], [1.67, 9.28, 1.1], [0.31, 2.22, 3.53], [4.68, 10.52, 7.46], [11.4, 8.44, 1.82], [9.19, 3.66, 11.85], [11.94, 1.07, 5.32], [7.59, 10.91, 10.35], [11.05, 2.38, 2.33], [7.85, 7.17, 0.99], [8.19, 12.59, 11.95], [9.41, 10.08, 4.2], [10.76, 12.63, 9.3], [2.72, 12.25, 4.88], [2.75, 5.74, 0.41]]}}, "density": {"method": "It's an input.", "g_per_cm3": 1.91}, "pressure": {"method": "The static pressure at that density, in r²SCAN+rVV10 by our DFT code.", "known_error": "It was within 1.5 GPa of VASP's in 19 films. It depends on the quench, and isn't a prediction of a deposited film's stress.", "gpa": -1.9}, "thermal_conductivity": {"method": "Calculated by the harmonic theory of Allen and Feldman, in r²SCAN+rVV10 without spin, by our plane-wave PAW DFT code. That relaxed the cell's atoms again at its volume, to 0.003 eV/Å, and found its force constants by perturbation theory, at 500 eV and the k-point (¼, ¼, ¼). They were interpolated to 4×4×4 wavevectors, with the long-ranged forces of the Born charges. A mode's diffusivity sums its couplings to the others by the heat flux, and we gave that sum's delta function a Gaussian's standard deviation of 1.1 meV, which is four spacings of the lower half of the modes. The modes have Bose–Einstein statistics, and the structure is frozen at every temperature. Anharmonicity, the long free paths of sound waves, any electrons' heat and a film's interfaces are left out.", "known_error": "It failed its check, and can read far too low. For 17 films of silicon nitride, silicon and carbon at room temperature, it gave a median 0.7 of the measured value, and 0.4 to 1.0 for eight in ten. It told them apart no better than one constant does. Hydrogenated silicon came out at a third of the measured value, and a bulk diamond-like carbon at under a tenth. Three carbon films read 0.8 to 1.5 at room temperature, and 0.4 to 0.9 at 100 K.", "cautions": ["Some of these results are doubtful; see the notes after them."], "at_300_k_w_per_m_k": 0.534, "along_x_y_and_z_at_300_k_w_per_m_k": [0.514, 0.578, 0.511], "by_temperature_w_per_m_k": {"100 K": 0.32, "150 K": 0.419, "200 K": 0.477, "250 K": 0.512, "300 K": 0.534, "400 K": 0.559, "500 K": 0.572, "600 K": 0.58}, "notes_on_the_results": {"cautions": ["In this cell, halving or doubling the Gaussian changes the value at 100 K by 10%."]}}, "dielectric_response": {"method": "Perturbation theory in r²SCAN+rVV10 by our DFT code, on a shifted 2×2×2 mesh, with the ions' part from the harmonic modes at Γ. One soft mode can dominate that part in a cell.", "known_error": "These weren't checked against measurements, and defect levels in a quenched cell's gap can inflate them. In 16 cells the electronic constant was a median 7% above that of a method in VASP, and the static one 11%.", "electronic_dielectric_constant": 10.8, "static_dielectric_constant": 12.3, "mean_born_charges_e": {"C": -1.51, "H": -0.29, "Si": 0.45}}, "notes_on_the_results": {"caution": ["Some or all of this glass's cells have partly unmixed, into domains about as wide as a cell. So the values can depend on the cell's size, and needn't be a uniform glass's."], "remarks": ["The cells together hold free molecules, which a real film might lose: 7 CH4."]}, "run_times": ["r²SCAN+rVV10 relaxation, perturbation theory with a field and Allen–Feldman sums in our DFT code (125 atoms): 2,073 s on 16 vCPUs (AMD EPYC)."]}